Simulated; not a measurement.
{"formula": "Tl2MnBr3Cl", "space_group": "Immm", "property": "effective masses", "method": {"name": "r²SCAN+U+rVV10 without spin–orbit coupling or phonons, as the bare bands' conductivity masses, averaged over each edge's carriers at 300 K", "program": "The DFT code and BoltzTraP2 26.3.1"}, "notes": ["A carrier's mass is the harmonic mean over directions.", "The distance to the next band is the least at one k-point, among the states within 0.1 eV of the edge.", "The masses are averaged over magnetic domains.", "Spin–orbit coupling on its heavy atoms can change the masses markedly.", "The moments are held in their order, which a real crystal may have lost at 300 K. Another order, even of nearly the same energy, can halve or double a heavy mass.", "Values are capped at 50 mₑ. A heavier mass is only rough, and the interpolation's noise can make it far too light.", "These masses can depend strongly on the U, and with the same U two codes differed by a quarter in one of our tests. Real carriers in such a crystal may hop as small polarons, which are left out.", "The remaining notes are on the crystal's structure and ground state.", "In our tests on five chlorides and bromides, the gap in r²SCAN with a U was up to 1.5 eV too narrow.", "With spin–orbit coupling a gap in r²SCAN+U+rVV10 is usually too narrow, so it needn't be nearer the real one than the gap without.", "r²SCAN+U+rVV10 can choose the wrong magnetic order, or give one to a crystal that really has none."], "caution": "Some of these results are doubtful; see the notes after them.", "structure": {"cell": {"a": 4.932, "b": 5.235, "c": 16.539}, "sites": [["Tl", "4i", 0, 0, 0.3582], ["Mn", "2a", 0, 0, 0], ["Br", "2d", 0.5, 0, 0.5], ["Br", "4i", 0, 0, 0.1633], ["Cl", "2b", 0, 0.5, 0.5]], "relaxed_in": "r²SCAN+U+rVV10 (U = 1.7 eV on Mn)", "starting_structure": "a calculated one from the Alexandria database"}, "values": {"electron_mass_mₑ": 0.54, "electron_masses_by_direction_mₑ": {"along a": 0.33, "along b": 0.4, "along c": "over 50"}, "electron_density_of_states_mass_mₑ": 1.4, "effective_density_of_conduction_states_at_300_K_per_cm3": 4.3e+19, "distance_to_the_next_conduction_band_of_its_spin_eV": 0.18, "hole_mass_mₑ": 3.1, "hole_masses_by_direction_mₑ": {"along c": 1.8, "along a": 4.2, "along b": 5.3}, "hole_density_of_states_mass_mₑ": 5.2, "effective_density_of_valence_states_at_300_K_per_cm3": 3e+20, "distance_to_the_next_valence_band_of_its_spin_eV": 0.14}, "ground_state": {"method": "r²SCAN+U+rVV10", "program": "dft", "energy_above_hull_meV_per_atom": 30, "magnetic_order": "antiferromagnetic"}, "notes_on_the_results": {"notes": ["Electrons: 0.33 mₑ along a, 0.40 along b and 51 along c, with a harmonic mean of 0.54. Their density-of-states mass, with all bands and valleys, is 1.43 mₑ. At the edge's own wavevector, the next band of its spin lies 0.22 eV higher. Among the states within 0.1 eV of the edge, that vertical distance falls to about 0.18 eV.", "The magnetic cell is twice as large as the crystal's primitive cell. That folds the bands, so the next band can be the same one, brought from another wavevector."], "on_the_method": {"known_error": "We have no test on magnets or on bands as narrow as its holes', whose masses depend strongly on the functional and the U, and whose real carriers often hop as small polarons."}}, "run_times": {"this_property": ["r²SCAN+U+rVV10 single point with band energies, 7 runs (14 atoms, 90 k-points, spin-polarised): from 16 s (bands at 2 k-points) to 78 s (bands at 320 k-points) on 16 vCPUs (Intel Xeon), summing to 5.9 min.", "BoltzTraP2, band interpolation and Boltzmann transport (14 atoms, 14 bands, 811 irreducible k-points): 25 s on 4 vCPUs (Intel Xeon).", "Together these used 97 vCPU-minutes."]}}